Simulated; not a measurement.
{"formula": "K3TiCl6", "space_group": "P2_1/c", "property": "electric field gradients and quadrupole couplings", "method": {"name": "r²SCAN+U+rVV10 (U = 1.4 eV on Ti)", "program": "dft", "known_error": "In our tests on 74 crystals, none a known magnet or with a U, 83 quadrupole couplings lay typically 10% from the measured ones, but small ones can be far off, and in four salts with nearly degenerate d orbitals Fe's Mössbauer splittings were mostly 1.6 to 3 times too large."}, "notes": ["The gradients are for atoms at rest. Vzz is the tensor's principal value of largest size. A coupling is the size of eQVzz/h, for the isotope's tabulated quadrupole moment Q (Stone, IAEA, INDC(NDS)-0833, 2021). A site's number counts its element's sites in the structure's order.", "The gradients are those of the magnetic state, whose order, uneven filling of the orbitals or slight distortion can give a site a gradient or an asymmetry that the structure's symmetry forbids. Where it makes a site's atoms differ, the largest is given. An NQR line leaves out the hyperfine field of that order, which would split it.", "The remaining notes are on the crystal's structure and ground state.", "In our tests on five chlorides and bromides, the gap in r²SCAN with a U was up to 1.5 eV too narrow.", "r²SCAN+U+rVV10 can choose the wrong magnetic order, or give one to a crystal that really has none.", "A U can give moments to a compound with one d electron that really has none, as it does the metal SrVO₃, and VO₂, whose ions really pair."], "caution": "Some of these results are doubtful; see the notes after them.", "values": {"sites": {"K1": {"Vzz_1e21_V_per_m2": 1.16, "asymmetry": 0.64, "isotope": "39K", "quadrupole_coupling_size_MHz": 1.69, "highest_NQR_line_MHz": 0.903}, "K2": {"Vzz_1e21_V_per_m2": 1.49, "asymmetry": 0.46, "isotope": "39K", "quadrupole_coupling_size_MHz": 2.17, "highest_NQR_line_MHz": 1.12}, "K3": {"Vzz_1e21_V_per_m2": 0.88, "asymmetry": 0.91, "isotope": "39K", "quadrupole_coupling_size_MHz": 1.28, "highest_NQR_line_MHz": 0.723}, "Ti1": {"Vzz_1e21_V_per_m2": 6.61, "asymmetry": 0.4, "isotope": "49Ti", "quadrupole_coupling_size_MHz": 39.5, "highest_NQR_line_MHz": 8.33}, "Ti2": {"Vzz_1e21_V_per_m2": 7.57, "asymmetry": 0.05, "isotope": "49Ti", "quadrupole_coupling_size_MHz": 45.2, "highest_NQR_line_MHz": 9.68}, "Cl1": {"Vzz_1e21_V_per_m2": 6.96, "asymmetry": 0.24, "Vzz_axis": "towards a neighbouring Ti", "isotope": "35Cl", "quadrupole_coupling_size_MHz": 13.8, "highest_NQR_line_MHz": 6.94}, "Cl2": {"Vzz_1e21_V_per_m2": 6.66, "asymmetry": 0.19, "Vzz_axis": "towards a neighbouring Ti", "isotope": "35Cl", "quadrupole_coupling_size_MHz": 13.2, "highest_NQR_line_MHz": 6.62}, "Cl3": {"Vzz_1e21_V_per_m2": 6.7, "asymmetry": 0.09, "Vzz_axis": "towards a neighbouring Ti", "isotope": "35Cl", "quadrupole_coupling_size_MHz": 13.2, "highest_NQR_line_MHz": 6.63}, "Cl4": {"Vzz_1e21_V_per_m2": 6.57, "asymmetry": 0.12, "Vzz_axis": "towards a neighbouring Ti", "isotope": "35Cl", "quadrupole_coupling_size_MHz": 13.0, "highest_NQR_line_MHz": 6.5}, "Cl5": {"Vzz_1e21_V_per_m2": 6.47, "asymmetry": 0.26, "Vzz_axis": "towards a neighbouring Ti", "isotope": "35Cl", "quadrupole_coupling_size_MHz": 12.8, "highest_NQR_line_MHz": 6.47}, "Cl6": {"Vzz_1e21_V_per_m2": 5.77, "asymmetry": 0.35, "Vzz_axis": "towards a neighbouring Ti", "isotope": "35Cl", "quadrupole_coupling_size_MHz": 11.4, "highest_NQR_line_MHz": 5.81}}}, "structure": {"cell": {"a": 12.515, "b": 7.498, "c": 11.935, "beta": 107.92}, "sites": [["K", "4e", 0.0949, 0.0509, 0.3571], ["K", "4e", 0.3161, 0.5647, 0.2636], ["K", "4e", 0.3193, 0.0717, 0.1181], ["Ti", "2a", 0, 0, 0], ["Ti", "2d", 0.5, 0, 0.5], ["Cl", "4e", 0.096, 0.2236, 0.6005], ["Cl", "4e", 0.1202, 0.5045, 0.3797], ["Cl", "4e", 0.1298, 0.6829, 0.6511], ["Cl", "4e", 0.3499, 0.2084, 0.3957], ["Cl", "4e", 0.3523, 0.7008, 0.0081], ["Cl", "4e", 0.4987, 0.6354, 0.8112]], "relaxed_in": "r²SCAN+U+rVV10 (U = 1.4 eV on Ti)", "starting_structure": "a calculated one from the Materials Project"}, "ground_state": {"method": "r²SCAN+U+rVV10", "program": "dft", "energy_above_hull_meV_per_atom": 0, "magnetic_order": "ferromagnetic", "kind_of_order_is_decided_in_this_method": false}, "notes_on_the_results": {"notes": ["By Löwdin's projections, Cl1's p orbital along the axis of Vzz holds 1.80 electrons, and the two across it 1.93 each on average; Cl2's p orbital along the axis of Vzz holds 1.78 electrons, and the two across it 1.91 each on average; Cl3's p orbital along the axis of Vzz holds 1.80 electrons, and the two across it 1.93 each on average. These counts move charge from anions to cations, so they compare only between sites with like neighbours, and to about 0.03 electron. In our tests an imbalance of under 0.2 electron followed the gradient poorly.", "Where the asymmetry is near 1, Vzz's sign and axis say little.", "The remaining notes are on the crystal's structure and ground state.", "Learned potentials relaxed some other structures of this formula and put them higher, and DFT didn't calculate them, so one may still be lower.", "The magnetic order is undecided, since the lowest states are too close to rank with confidence. The spins lie 7.0 Å or more apart and hardly couple, so they would be paramagnetic at all but the lowest temperatures.", "The gap depends on the order: in r²SCAN+U+rVV10 and on the same k-points, another state, with opposed spins and no net moment, has a gap that is 0.09 eV wider.", "The electrons with a U may settle in several states, and this is the lowest that a search found in this cell."]}, "run_times": {"this_property": ["r²SCAN+U+rVV10 single point with electric field gradients (40 atoms, 36 k-points, spin-polarised): 2.1 min on 16 vCPUs (AMD EPYC).", "r²SCAN+U+rVV10 single point (40 atoms, 36 k-points, spin-polarised): 2.5 min on 16 vCPUs (AMD EPYC).", "Together these used 73 vCPU-minutes."]}}